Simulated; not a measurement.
{"formula": "LiCe2In3", "space_group": "P6_3/mmc", "property": "Bader charges", "method": {"name": "r²SCAN, with Bader's analysis of the density", "program": "our DFT code", "known_error": "In our tests on over 100 crystals, our DFT code's and VASP's mean charges of an element differed by 0.01 e in the median, and by about 0.3 e at most, in perchlorates, where our DFT code's match a calculation with all the electrons."}, "notes": ["A Bader charge is not an oxidation state: in a salt it's usually smaller, and in an alloy it also counts how the atoms share the space.", "Our own script averages the atoms' charges, and gives any maximum of the density on a bond between two like atoms of a non-metal or metalloid to those atoms.", "Electrons between the atoms, as in an electride, count as an atom's unless the density has a maximum there.", "The remaining notes are on the crystal's structure and ground state.", "r²SCAN leaves the 4f electron of trivalent Ce at the Fermi level, which can make an insulator a metal. A partly filled 4f shell has several states in r²SCAN, and a calculation can end in one that is up to 0.1 eV per atom above the lowest.", "r²SCAN can give a metal moments that are too large, or that the real one lacks, and can choose the wrong order."], "caution": "The crystal's structure or ground state is in some doubt; see the notes after the results.", "values": {"mean_charges_e": {"Li": 0.84, "Ce": 1.07, "In": -0.99}, "mean_basin_volumes_Å3": {"Li": 3.8, "Ce": 25.5, "In": 32.4}}, "structure": {"cell": {"a": 6.19, "c": 9.163}, "sites": [["Li", "2a", 0, 0, 0], ["Ce", "4f", "1/3", "2/3", 0.0827], ["In", "6h", 0.8306, 0.6612, 0.25]], "relaxed_in": "r²SCAN", "starting_structure": "a calculated one from the Open Quantum Materials Database"}, "ground_state": {"method": "r²SCAN", "program": "our DFT code", "energy_above_hull_meV_per_atom": 0, "magnetic_order": "antiferromagnetic", "kind_of_order_is_decided_in_this_method": false}, "notes_on_the_results": {"notes": ["The remaining notes are on the crystal's structure and ground state.", "The magnetic order is undecided, since the lowest states are too close to rank with confidence.", "Against the structure on which the magnetic orders were first compared, the lowest one's relaxation strains the crystal by up to 2.5% and shifts atoms by up to 0.09 Å."]}, "run_times": {"this_property": ["Our DFT code, r²SCAN single point with Bader charges (24 atoms, 192 k-points, spin-polarised): 5.9 min on 16 vCPUs (Intel Xeon)."]}}